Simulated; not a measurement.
{"formula": "AgSn2Se3S", "space_group": "R-3m", "property": "orbital make-up of the electronic states", "method": {"name": "r²SCAN+rVV10, with Löwdin's projections of the states", "program": "our DFT code", "known_error": "In our tests on 61 crystals, our DFT code and VASP agreed within 0.05 eV on a centre and 1 point on a share nine times in ten, but another choice of orbitals often changes a share by 10 to 60% of itself, and typically moves a centre by 0.1 eV, or by 0.3 for an early metal's d and 0.7 for a metal's p."}, "notes": ["Our DFT code projects the states on free atoms' orbitals, made orthogonal by Löwdin's method, and our own script averages over energy, so counts and shares are approximate.", "A shell's centre is the mean energy of the middle 80% of its filled states, over all its element's atoms, and its marks are the means around their 10% and 90% points. Its count includes its share of the bonds, so a formally empty shell has one too.", "Energies are from the Fermi level, and states are counted down to −12 eV, or −17 for Sn 5s, Sn 5p, Se 4p and S 3p. A shell may have gaps between its marks, so its centre is a mean and needn't be a level. Weight in a distant band can pull a mark far out, and the centre too.", "Densities of states are of both spins, and are converged to about 5%, except beside narrow peaks and in dips. Those at the Fermi level are averaged over about 0.1 eV, so beside a steep edge they take in its tail.", "The rest of the states lies in shells that aren't named, such as most elements' outer s, or in no orbital, as between the atoms. Most metals' empty p shells aren't projected on, so their neighbours' counts and shares take in part of that weight.", "These states are calculated without spin–orbit coupling, which would split Se 4p and Sn 5p."], "structure": {"cell": {"a": 7.897, "c": 19.683}, "sites": [["Ag", "6c", 0, 0, 0.3591], ["Sn", "3a", 0, 0, 0], ["Sn", "9d", 0.5, 0, 0.5], ["Se", "18h", 0.1619, 0.8381, 0.0841], ["S", "6c", 0, 0, 0.2364]], "relaxed_in": "r²SCAN+rVV10", "starting_structure": "a calculated one from the Alexandria database"}, "values": {"filled_shells": {"Ag 4d": {"electrons_per_atom": 9.8, "centre_eV": -4.41, "lower_mark_eV": -5.5, "upper_mark_eV": -2.4}, "Sn 5s": {"electrons_per_atom": 1.4, "centre_eV": -7.81, "lower_mark_eV": -12.7, "upper_mark_eV": -1.8}, "Sn 5p": {"electrons_per_atom": 1.9, "centre_eV": null, "lower_mark_eV": null, "upper_mark_eV": -2.9}, "Se 4p": {"electrons_per_atom": 4.5, "centre_eV": -3.55, "lower_mark_eV": -6.6, "upper_mark_eV": -1.6}, "S 3p": {"electrons_per_atom": 4.6, "centre_eV": -4.02, "lower_mark_eV": -7.1, "upper_mark_eV": -1.8}}, "states_at_the_fermi_level_per_eV_per_atom": 0.43, "mean_states_per_eV_per_atom_in_ranges_from_the_fermi_level": {"−1.5 to 0 eV": 0.16, "−0.3 to 0 eV": 0.3, "0 to 0.3 eV": 0.6, "0 to 1.5 eV": 0.29}, "shares_at_the_fermi_level_percent": {"Se 4p": 43, "Sn 5s": 32, "S 3p": 14, "Ag 4d": 2, "Sn 5p": 2, "the rest": 6}, "states_at_the_fermi_level_per_eV_per_atom_of_its_element": {"Ag 4d": 0.072, "Sn 5s": 0.49, "Sn 5p": 0.032, "Se 4p": 0.44, "S 3p": 0.41}}, "ground_state": {"method": "r²SCAN+rVV10", "program": "our DFT code", "energy_above_hull_meV_per_atom": 55, "magnetic_order": "none"}, "notes_on_the_results": {"notes": ["Part of Sn 5p lies far down, among the s bands, which pull its lower mark down to −14.1 eV, and can pull its centre too, which comes out at −6.20 eV, so neither is given as a value.", "Within 1.5 eV of the Fermi level the density of states, per eV and atom and averaged over about 0.1 eV, is highest (0.86) at the lower end of that range. Within 1.5 eV of the Fermi level it is lowest (0.000) at +1.25 eV."]}, "run_times": {"this_property": ["Our DFT code, r²SCAN+rVV10 single point with density of states (14 atoms, 6×6×6 k-mesh, 10×10×10 k-mesh for the density of states): 2.0 min on 16 vCPUs (Intel Xeon)."]}}